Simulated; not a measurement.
{"formula": "V2ICl5", "space_group": "P1", "property": "effective masses", "method": {"name": "r²SCAN+U+rVV10 without spin–orbit coupling or phonons, as the bare bands' conductivity masses, averaged over each edge's carriers at 300 K", "program": "The DFT code and BoltzTraP2 26.3.1"}, "notes": ["A carrier's mass is the harmonic mean over directions.", "The distance to the next band is the least at one k-point, among the states within 0.1 eV of the edge.", "Spin–orbit coupling on its heavy atoms can change the masses markedly.", "The moments are held in their order, which a real crystal may have lost at 300 K. Another order, even of nearly the same energy, can halve or double a heavy mass.", "Values are capped at 50 mₑ. A heavier mass is only rough, and the interpolation's noise can make it far too light.", "These masses can depend strongly on the U, and with the same U two codes differed by a quarter in one of our tests. Real carriers in such a crystal may hop as small polarons, which are left out.", "The remaining notes are on the crystal's structure and ground state.", "In our tests on five chlorides and bromides, the gap in r²SCAN with a U was up to 1.5 eV too narrow.", "With spin–orbit coupling a gap in r²SCAN+U+rVV10 is usually too narrow, so it needn't be nearer the real one than the gap without.", "r²SCAN+U+rVV10 can choose the wrong magnetic order, or give one to a crystal that really has none.", "With a U, an order of the d orbitals can distort a crystal far more than it really does."], "caution": "Some of these results are doubtful; see the notes after them.", "structure": {"cell": {"a": 6.017, "b": 6.297, "c": 6.302, "alpha": 63.1, "beta": 86.11, "gamma": 87.14}, "sites": [["V", "1a", 0, 0, 0], ["V", "1a", 0.4933, 0.0005, 0.0005], ["I", "1a", 0.7432, 0.3444, 0.6555], ["Cl", "1a", 0.2211, 0.2865, 0.0218], ["Cl", "1a", 0.2512, 0.7118, 0.2876], ["Cl", "1a", 0.2664, 0.9808, 0.7135], ["Cl", "1a", 0.7257, 0.0143, 0.2856], ["Cl", "1a", 0.7712, 0.7146, 0.9852]], "relaxed_in": "r²SCAN+U+rVV10 (U = 1 eV on V)", "starting_structure": "a calculated one from the Open Quantum Materials Database"}, "values": {"electron_mass_mₑ": "over 50", "electron_masses_by_direction_mₑ": {"at 6° from c": 45, "at 14° from [11−1]": "over 50", "at 17° from [1−10]": "over 50"}, "electron_density_of_states_mass_mₑ": 23, "effective_density_of_conduction_states_at_300_K_per_cm3": 2.8e+21, "distance_to_the_next_conduction_band_of_its_spin_eV": 0.02, "hole_mass_mₑ": 11, "hole_masses_by_direction_mₑ": {"at 2° from a": 6.7, "at 13° from c": 14, "at 13° from the normal to the ac plane": 19}, "hole_density_of_states_mass_mₑ": 7.3, "effective_density_of_valence_states_at_300_K_per_cm3": 5e+20, "distance_to_the_next_valence_band_of_its_spin_eV": 0.03}, "ground_state": {"method": "r²SCAN+U+rVV10", "program": "dft", "energy_above_hull_meV_per_atom": 60, "magnetic_order": "antiferromagnetic"}, "notes_on_the_results": {"notes": ["Electrons: 45.0 mₑ at 6° from c, 120 at 14° from [11−1] and 210 at 17° from [1−10], with a harmonic mean of 85. Their density-of-states mass, with all bands and valleys, is 23.2 mₑ. At the edge's own wavevector, the next band of its spin lies 0.03 eV higher. Among the states within 0.1 eV of the edge, that vertical distance falls to about 0.02 eV.", "The gap of these bands, 1.33 eV, is well under HSE06's, 2.42, but HSE06 can overstate the gaps of such compounds, so either may be the nearer.", "The magnetic cell is twice as large as the crystal's primitive cell. That folds the bands, so the next band can be the same one, brought from another wavevector.", "The remaining notes are on the crystal's structure and ground state.", "The crystal's relaxation began in space group Amm2 with 8 atoms in the primitive cell, and didn't keep that symmetry."], "on_the_method": {"known_error": "We have no test on magnets or on bands as narrow as its electrons' and holes', whose masses depend strongly on the functional and the U, and whose real carriers often hop as small polarons."}}, "run_times": {"this_property": ["r²SCAN+U+rVV10 single point with band energies, 5 runs (16 atoms, 108 k-points, spin-polarised): from 25 s (bands at 1 k-point) to 2.7 min (bands at 320 k-points) on 16 vCPUs (Intel Xeon), summing to 8.1 min.", "BoltzTraP2, band interpolation and Boltzmann transport (16 atoms, 14 bands, 323 irreducible k-points): 5 s on 4 vCPUs (AMD EPYC).", "Together these used 2.2 vCPU-hours."]}}